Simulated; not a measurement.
{"formula": "Rb2PbCe2S6", "space_group": "C2/m", "property": "orbital make-up of the electronic states", "method": {"name": "r²SCAN+rVV10, with Löwdin's projections of the states", "program": "our DFT code", "known_error": "In our tests on 61 crystals, our DFT code and VASP agreed within 0.05 eV on a centre and 1 point on a share nine times in ten, but another choice of orbitals often changes a share by 10 to 60% of itself, and typically moves a centre by 0.1 eV, or by 0.3 for an early metal's d and 0.7 for a metal's p."}, "notes": ["Our DFT code projects the states on free atoms' orbitals, made orthogonal by Löwdin's method, and our own script averages over energy, so counts and shares are approximate.", "A shell's centre is the mean energy of the middle 80% of its filled states, over all its element's atoms, and its marks are the means around their 10% and 90% points. Its count includes its share of the bonds, so a formally empty shell has one too.", "Energies are from the valence-band top, and states are counted down to −12 eV, or −17 for Rb 4p, Pb 6s, Pb 6p, Ce 5d and S 3p. A shell may have gaps between its marks, so its centre is a mean and needn't be a level. Weight in a distant band can pull a mark far out, and the centre too.", "The shares of the highest filled and the lowest empty state are means over any states that are degenerate with them. Those within 0.3 eV can differ, since a flatter band nearby can outweigh that state.", "The rest of the states lies in shells that aren't named, such as most elements' outer s, or in no orbital, as between the atoms. Most metals' empty p shells aren't projected on, so their neighbours' counts and shares take in part of that weight.", "The d shell of Ce is wide enough to take in part of the neighbours' states, so its weight in the filled states can be too high.", "These states are calculated without spin–orbit coupling, which would split Ce 4f, Pb 6p and Rb 4p.", "The remaining notes are on the crystal's structure and ground state.", "r²SCAN leaves the 4f electron of trivalent Ce at the Fermi level, which can make an insulator a metal. A partly filled 4f shell has several states in r²SCAN, and a calculation can end in one that is up to 0.1 eV per atom above the lowest."], "caution": "The crystal's structure or ground state is in some doubt; see the notes after the results.", "structure": {"cell": {"a": 7.142, "b": 12.464, "c": 7.954, "beta": 106.05}, "sites": [["Rb", "4g", 0, 0.1581, 0], ["Pb", "2c", 0, 0, 0.5], ["Ce", "4h", 0, 0.3345, 0.5], ["S", "4i", 0.2972, 0, 0.3059], ["S", "8j", 0.2361, 0.1801, 0.6918]], "relaxed_in": "r²SCAN+rVV10", "starting_structure": "a calculated one from the Alexandria database"}, "values": {"filled_shells": {"Rb 4p": {"electrons_per_atom": 6.0, "centre_eV": -10.16, "lower_mark_eV": -10.7, "upper_mark_eV": -10.0}, "Pb 6s": {"electrons_per_atom": 1.9, "centre_eV": -6.07, "lower_mark_eV": -8.6, "upper_mark_eV": -0.2}, "Pb 6p": {"electrons_per_atom": 1.5, "centre_eV": null, "lower_mark_eV": null, "upper_mark_eV": -1.5}, "Ce 5d": {"electrons_per_atom": 2.1, "centre_eV": null, "lower_mark_eV": null, "upper_mark_eV": -1.0}, "Ce 4f": {"electrons_per_atom": 1.0, "centre_eV": -0.86, "lower_mark_eV": -1.7, "upper_mark_eV": -0.4}, "S 3p": {"electrons_per_atom": 4.7, "centre_eV": -1.49, "lower_mark_eV": -2.5, "upper_mark_eV": -0.6}}, "shares_within_0.3_eV_of_the_valence_band_top_percent": {"S 3p": 61, "Pb 6s": 16, "Ce 4f": 11, "Ce 5d": 9, "the rest": 2}, "shares_within_0.3_eV_of_the_conduction_band_bottom_percent": {"Ce 4f": 97, "S 3p": 2, "Ce 5d": 1, "the rest": 1}, "shares_of_the_highest_filled_state_percent": {"S 3p": 60, "Ce 4f": 15, "Pb 6s": 15, "Ce 5d": 6, "the rest": 4}, "shares_of_the_lowest_empty_state_percent": {"Ce 4f": 99}}, "ground_state": {"method": "r²SCAN+rVV10", "program": "our DFT code", "energy_above_hull_meV_per_atom": 41, "magnetic_order": "none"}, "notes_on_the_results": {"notes": ["Part of Pb 6p lies far down, among the s bands, which pull its lower mark down to −11.2 eV, and can pull its centre too, which comes out at −3.27 eV, so neither is given as a value.", "Part of Ce 5d lies far down, among the s bands, which pull its lower mark down to −11.4 eV, and can pull its centre too, which comes out at −3.21 eV, so neither is given as a value.", "The highest energy at which Rb 4p holds most of the states is −9.85 eV, and the next band begins 2.90 eV above that.", "The remaining notes are on the crystal's structure and ground state.", "Spin–orbit coupling narrows the gap in r²SCAN+rVV10 little, if at all. In our tests on such compounds of Pb, Bi or Po, that gap was typically 20 to 30% narrower than HSE06's, which may itself be too wide.", "Its Ce comes out tetravalent, with no moment, which is doubtful in a compound without N, O, F or Cl: in our tests Ce was trivalent in all 30 such compounds that had a gap and a measured structure, though most of their formulas ask for that. So the real crystal, if it exists, may have moments on Ce, and then a narrower gap or none, whatever the method's usual error."]}, "run_times": {"this_property": ["Our DFT code, r²SCAN+rVV10 single point with density of states (11 atoms, 4×4×4 k-mesh, 648-point k-mesh for the density of states): 46 s on 16 vCPUs (Intel Xeon)."]}}